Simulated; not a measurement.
{"formula": "KNaLaNbO5", "space_group": "P4/nmm", "property": "electronic permittivity and Born charges", "method": {"name": "HSE06 perturbation theory, with the ions held, on the structure from r²SCAN", "program": "dft", "known_error": "In our tests of HSE06 on 19 crystals without moments, the electronic permittivity was typically 2% from the measured one, and at worst 35% too low."}, "notes": ["The indices and the reflectance, at normal incidence, hold well below the gap and above the vibrations, and the polarisability is by Clausius and Mossotti's relation. A single permittivity is a mean over directions, and the single index and the reflectance follow from the mean electronic permittivity. The principal indices are listed lowest first, and the birefringence is their spread.", "Tensors have x along a and y in the plane of a and b, and a Born tensor is that of the atom at its site's listed position, with a row for each direction of the field. An element's sites are numbered in the structure's order.", "The structure's stability wasn't tested in HSE06.", "The remaining notes are on the crystal's structure and ground state.", "In a wide-gap oxide of Ti, V, Nb, Ta, Mo or W, the gap in r²SCAN is typically 0 to 15% below the measured edge of absorption, by our tests."], "values": {"electronic_permittivity": 3.24, "refractive_index": 1.8, "principal_refractive_indices": [1.764, 1.818, 1.818], "birefringence": 0.054, "reflectance_below_the_gap": 0.082, "electronic_polarisability_Å3_per_formula_unit": 14.2, "electronic_permittivity_tensor": [[3.3, 0, 0], [0, 3.3, 0], [0, 0, 3.11]], "born_charges_e": [{"site": "K", "mean": 1.23, "tensor": [[1.18, 0, 0], [0, 1.18, 0], [0, 0, 1.33]]}, {"site": "Na", "mean": 1.22, "tensor": [[1.23, 0, 0], [0, 1.23, 0], [0, 0, 1.2]]}, {"site": "La", "mean": 3.86, "tensor": [[4.04, 0, 0], [0, 4.04, 0], [0, 0, 3.5]]}, {"site": "Nb", "mean": 4.42, "tensor": [[4.85, 0, 0], [0, 4.85, 0], [0, 0, 3.56]]}, {"site": "O1", "mean": -1.84, "tensor": [[-1.11, 0, 0], [0, -1.11, 0], [0, 0, -3.31]]}, {"site": "O2", "mean": -2.22, "tensor": [[-2.55, -0.3, -0.65], [-0.3, -2.55, -0.65], [-0.35, -0.35, -1.57]]}]}, "structure": {"origin_choice": 2, "cell": {"a": 5.796, "c": 8.271}, "sites": [["K", "2a", 0.75, 0.25, 0], ["Na", "2c", 0.25, 0.25, 0.2413], ["La", "2b", 0.75, 0.25, 0.5], ["Nb", "2c", 0.25, 0.25, 0.747], ["O", "2c", 0.25, 0.25, 0.9686], ["O", "8j", 0.0216, 0.0216, 0.6762]], "relaxed_in": "r²SCAN", "starting_structure": "a measured one from the Crystallography Open Database"}, "ground_state": {"method": "r²SCAN", "program": "dft", "energy_above_hull_meV_per_atom": 0, "magnetic_order": "none"}, "run_times": {"this_property": ["HSE06 single point (18 atoms, 8 k-points): 7 s on 16 vCPUs (Intel Xeon).", "HSE06 DFPT permittivity and Born charges with their ground state (18 atoms, 8 k-points, further k-points of its own for the field's response): 44 s on 16 vCPUs (AMD EPYC).", "Together these used 14 vCPU-minutes."]}}